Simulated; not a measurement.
{"formula": "BaLaIn4", "space_group": "F-43m", "property": "electric field gradients and quadrupole couplings", "method": {"name": "r²SCAN", "program": "dft", "known_error": "In our tests on 74 crystals, 83 quadrupole couplings of various elements lay typically 10% from the measured ones, and within 25% four times in five, though small ones can be far off."}, "notes": ["The gradients are for atoms at rest. Vzz is the tensor's principal value of largest size. A coupling is the size of eQVzz/h, for the isotope's tabulated quadrupole moment Q (Stone, IAEA, INDC(NDS)-0833, 2021).", "Spin–orbit coupling is left out, which can move the gradients at and beside In. In our tests it moved some heavy elements' by next to nothing, and Bi's in Bi₂Se₃ by over half."], "structure": {"cell": {"a": 8.856}, "sites": [["Ba", "4a", 0, 0, 0], ["La", "4c", 0.25, 0.25, 0.25], ["In", "16e", 0.6247, 0.6247, 0.6247]], "relaxed_in": "r²SCAN", "starting_structure": "a calculated one from the Alexandria database"}, "values": {"sites": {"Ba": {"Vzz_1e21_V_per_m2": 0.0}, "La": {"Vzz_1e21_V_per_m2": 0.0}, "In": {"Vzz_1e21_V_per_m2": 7.58, "asymmetry": 0.0, "Vzz_axis": "along ⟨111⟩", "isotope": "115In", "quadrupole_coupling_size_MHz": 142, "highest_NQR_line_MHz": 23.6}}}, "ground_state": {"method": "r²SCAN", "program": "dft", "energy_above_hull_meV_per_atom": 90, "magnetic_order": "none"}, "notes_on_the_results": {"notes": ["Among the atoms of In, Vzz lies along 4 different directions.", "By Löwdin's projections, In's p orbital along the axis of Vzz holds 0.59 electrons, and the two across it 0.74 each on average. These counts move charge from anions to cations, so they compare only between sites with like neighbours, and to about 0.03 electron. In our tests an imbalance of under 0.2 electron followed the gradient poorly."]}, "run_times": {"this_property": ["r²SCAN single point with electric field gradients, 2 runs (6 atoms): 15 s (10×10×10 k-mesh) and 24 s (13×13×13 k-mesh) on 4 vCPUs (AMD EPYC).", "r²SCAN single point (6 atoms, 8×8×8 k-mesh): 13 s on 4 vCPUs (AMD EPYC).", "Together these used 3.5 vCPU-minutes."]}}